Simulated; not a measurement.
{"formula": "CoRh2InB", "space_group": "P4/mmm", "property": "magnetic ground state among collinear orders", "method": {"name": "r²SCAN", "program": "dft", "known_error": "On metals of V to Ni other than oxides and halides in our tests, it told rightly whether a magnet has a net moment or is an antiferromagnet in 82 of 96, made strong magnets' net moments 14% too large on average, and gave moments to 13 of 22 that have no magnetic order. Its competing phases and elements may have used any of our builds. Put on one zero, their energies agreed within 0.13 meV per atom in nine of ten, but about one magnetic run in fifty ended in another state."}, "notes": ["The moments are spins alone, and a site's is that within a sphere whose radius is about 0.4 of its atom's shortest bond.", "The polarisation is averaged over about 0.1 eV.", "Moments that are too large can reverse the polarisation's sign, as they do in iron.", "r²SCAN puts the magnetic metals Cr, Fe and Co too low in energy beside many of their compounds, so one that has been made can seem unstable, most of all where that element is among its competing phases.", "In our tests r²SCAN made most magnetic metals' net moments too large, a few by over half. A weak moment can be several times too large, and even a large one may not be real."], "caution": "Some of these results are doubtful; see the notes after them.", "values": {"magnetic_order": "ferrimagnetic", "kind_of_order_is_decided_in_this_method": false, "net_moment_μB_per_formula_unit": 0.14, "magnetisation_T": 0.024, "site_moments_μB": {"Co": [1.57, -1.4], "Rh": [0.18, 0.02, -0.13], "B": [0.04, -0.04]}, "spin_polarisation_at_fermi_level_percent": 1, "list_of_orders": [{"order": "the ground state's order (spins opposed in none of the Co–Co pairs at 3.94 Å and half at 4.10 Å)", "energy_meV_per_magnetic_atom": -36}, {"order": "spins opposed in all of the Co–Co pairs at 3.94 Å and half at 4.10 Å", "energy_meV_per_magnetic_atom": -33}, {"order": "spins opposed in none of the Co–Co pairs at 3.94 Å and all at 4.10 Å", "energy_meV_per_magnetic_atom": -13.3}, {"order": "parallel spins", "energy_meV_per_magnetic_atom": 0}]}, "structure": {"cell": {"a": 4.103, "c": 3.945}, "sites": [["Co", "1a", 0, 0, 0], ["Rh", "2e", 0, 0.5, 0.5], ["In", "1c", 0.5, 0.5, 0], ["B", "1b", 0, 0, 0.5]], "relaxed_in": "r²SCAN", "starting_structure": "a calculated one from the Alexandria database"}, "ground_state": {"method": "r²SCAN", "program": "dft", "energy_above_hull_meV_per_atom": 68}, "notes_on_the_results": {"notes": ["Another order lies about as low in the rougher runs, and the net moment is small, so the kind of order isn't decided.", "By their coarse meshes of k-points, the list's energies can be several meV off.", "Spins are parallel out to 3.94 Å, and opposed in half of the Co–Co pairs at 4.10 Å and in half at 5.69 Å.", "This is the lowest state found from seven collinear starts. The list's distances and energies, per Co, are from rougher runs with fewer k-points, on the structure relaxed from parallel spins. With the two compared states relaxed and with the full k-points, this state lies 39 meV per Co below parallel spins. The list leaves out further states, from +17.0 up.", "In its magnetic order, a distortion shifts atoms by up to 0.01 Å, which is averaged out in the structure that is given."]}}